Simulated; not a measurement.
{"formula": "Dy2Ti2O7", "space_group": "Fd-3m", "property": "band gap under pressure", "method": {"name": "r²SCAN, from cells of slightly less and more volume with the shape and atoms relaxed, at 0 K", "program": "our DFT code", "known_error": "In our tests of r²SCAN on nine mostly stiff crystals without moments, the gap's dE/d ln V was on average 1.0 eV from the measured one and its dE/dP 7 meV per GPa, though a soft crystal's error per GPa can be many times that; none of those tests used our PAW files with 4f in the core."}, "notes": ["With 4f held in the core, the band edges are those of the other electrons, and the real crystal may have a 4f level between them.", "The remaining notes are on the crystal's structure and ground state.", "A real form can lie above another if it is made at high pressure or temperature. DFT can also misrank two forms, as r²SCAN puts rutile above anatase, and hcp Co above bcc.", "Dy is calculated as trivalent, with its 4f electrons held in the core, so their moment and levels are left out. Its PAW file is pslibrary's, regenerated with an added f projector that was set by agreement with VASP.", "The gap in r²SCAN is usually too narrow, but the 4f levels that are left out, above all Pr's and Tb's, can really lie inside a wide gap, and make the real one narrower still."], "values": {"gap_slope_with_pressure_meV_per_GPa": 12.8, "gap_slope_with_log_volume_eV": -2.67, "least_direct_gap_slope_with_log_volume_eV": -2.1, "hydrostatic_bulk_modulus_GPa": 209}, "structure": {"origin_choice": 2, "cell": {"a": 10.085}, "sites": [["Dy", "16c", 0, 0, 0], ["Ti", "16d", 0.5, 0.5, 0.5], ["O", "8a", 0.125, 0.125, 0.125], ["O", "48f", 0.4199, 0.125, 0.125]], "relaxed_in": "r²SCAN", "starting_structure": "a calculated one from the Materials Project"}, "measured": ["The measured bulk modulus is 197 GPa, at room temperature, by resonant ultrasound spectroscopy, on a single crystal (Luan, thesis, 2011).", "Crystals usually soften as they warm, so a modulus that is measured at room temperature tends to lie below the true one at 0 K."], "ground_state": {"method": "r²SCAN", "program": "our DFT code", "energy_above_hull_meV_per_atom": 14, "band_gap_eV": 3.27, "magnetic_order_without_4f_moments": "none"}, "notes_on_the_results": {"notes": ["With 2% less and more volume (steps of 0.02 in ln V), and the shape and atoms relaxed, the pressure changes by +4.35 and −3.99 GPa, which is a bulk modulus of 209 GPa.", "The r²SCAN gap changes by +53 meV when squeezed and by −54 meV when stretched, so dE/d ln V is −2.67 eV and dE/dP is 12.8 meV per GPa.", "The least direct gap changes by +42 meV when squeezed and by −42 meV when stretched, so its dE/d ln V is −2.10 eV and its dE/dP is 10.1 meV per GPa.", "The remaining notes are on the crystal's structure and ground state.", "The crystal lies 14 meV per atom above another structure of this formula, one from the Materials Project in space group P2_1."]}, "run_times": {"this_property": ["Our DFT code, r²SCAN relaxation in a fixed cell, 3 runs (22 atoms, 6×6×6 k-mesh): from 12 s to 17 s (both of those: 3 steps) on 16 vCPUs (AMD EPYC), summing to 42 s.", "Our DFT code, r²SCAN single point with band energies, 3 runs (22 atoms, 4×4×4 k-mesh, bands at 8 k-points): 11 to 14 s each on 4 vCPUs (AMD EPYC), summing to 39 s.", "Together these used 14 vCPU-minutes."]}}